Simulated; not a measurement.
{"formula": "Ti4AuSnC2", "space_group": "P-6m2", "property": "orbital make-up of the electronic states", "method": {"name": "r²SCAN, with Löwdin's projections of the states", "program": "our DFT code", "known_error": "In our tests on 61 crystals, our DFT code and VASP agreed within 0.05 eV on a centre and 1 point on a share nine times in ten, but another choice of orbitals often changes a share by 10 to 60% of itself, and typically moves a centre by 0.1 eV, or by 0.3 for an early metal's d and 0.7 for a metal's p."}, "notes": ["Our DFT code projects the states on free atoms' orbitals, made orthogonal by Löwdin's method, and our own script averages over energy, so counts and shares are approximate.", "A shell's centre is the mean energy of the middle 80% of its filled states, over all its element's atoms, and its marks are the means around their 10% and 90% points. Its count includes its share of the bonds, so a formally empty shell has one too.", "Energies are from the Fermi level, and states are counted down to −12 eV, or −17 for Ti 3d, Sn 5s, Sn 5p and C 2p. A shell may have gaps between its marks, so its centre is a mean and needn't be a level. Weight in a distant band can pull a mark far out, and the centre too.", "Densities of states are of both spins, and are converged to about 5%, except beside narrow peaks and in dips. Those at the Fermi level are averaged over about 0.1 eV, so beside a steep edge they take in its tail.", "The rest of the states lies in shells that aren't named, such as most elements' outer s, or in no orbital, as between the atoms. Most metals' empty p shells aren't projected on, so their neighbours' counts and shares take in part of that weight.", "These states are calculated without spin–orbit coupling, which would split Au 5d and Sn 5p."], "values": {"filled_shells": {"Ti 3d": {"electrons_per_atom": 2.8, "centre_eV": -2.42, "lower_mark_eV": null, "upper_mark_eV": -0.3}, "Au 5d": {"electrons_per_atom": 9.6, "centre_eV": -4.68, "lower_mark_eV": -5.7, "upper_mark_eV": -3.2}, "Sn 5s": {"electrons_per_atom": 1.4, "centre_eV": -7.77, "lower_mark_eV": -10.9, "upper_mark_eV": -3.2}, "Sn 5p": {"electrons_per_atom": 2.9, "centre_eV": null, "lower_mark_eV": null, "upper_mark_eV": -1.5}, "C 2p": {"electrons_per_atom": 3.4, "centre_eV": -3.52, "lower_mark_eV": -5.0, "upper_mark_eV": -2.6}}, "states_at_the_fermi_level_per_eV_per_atom": 0.66, "mean_states_per_eV_per_atom_in_ranges_from_the_fermi_level": {"−1.5 to 0 eV": 0.5, "−0.3 to 0 eV": 0.69, "0 to 0.3 eV": 0.44, "0 to 1.5 eV": 0.63}, "shares_at_the_fermi_level_percent": {"Ti 3d": 75, "C 2p": 3, "Sn 5p": 3, "Au 5d": 2, "the rest": 17}, "states_at_the_fermi_level_per_eV_per_atom_of_its_element": {"Ti 3d": 0.99, "Au 5d": 0.11, "Sn 5s": 0.017, "Sn 5p": 0.13, "C 2p": 0.092}}, "structure": {"cell": {"a": 3.115, "c": 13.671}, "sites": [["Ti", "2g", 0, 0, 0.3289], ["Ti", "2h", "1/3", "2/3", 0.1624], ["Au", "1a", 0, 0, 0], ["Sn", "1d", "1/3", "2/3", 0.5], ["C", "2i", "2/3", "1/3", 0.246]], "relaxed_in": "r²SCAN", "starting_structure": "a calculated one from the Open Quantum Materials Database"}, "ground_state": {"method": "r²SCAN", "program": "our DFT code", "energy_above_hull_meV_per_atom": 26, "magnetic_order": "none"}, "notes_on_the_results": {"notes": ["Part of Sn 5p lies far down, among the s bands, which pull its lower mark down to −8.6 eV, and can pull its centre too, which comes out at −3.66 eV, so neither is given as a value.", "Part of Ti 3d lies far down, among the s bands, which pull its lower mark down to −6.6 eV, so that isn't given as a value.", "Within 1.5 eV of the Fermi level the density of states, per eV and atom and averaged over about 0.1 eV, is highest (1.02) at +1.35 eV. Within 1.5 eV of the Fermi level it is lowest (0.21) at the lower end of that range."]}, "run_times": {"this_property": ["Our DFT code, r²SCAN single point with density of states (8 atoms, 507 k-points, 2,880-point k-mesh for the density of states): 46 s on 4 vCPUs (AMD EPYC)."]}}